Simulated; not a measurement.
{"formula": "Ba3Se4I2", "space_group": "C2/c", "property": "surface energy and band edges", "of": {"face": "(0 0 1)", "termination": "half a plane of Se, with I at 0.59 Å beneath it as cut"}, "method": {"name": "r²SCAN+rVV10 on a slab, with HSE06 for the band edges that are marked so", "program": "dft", "known_error": "In our tests on ten faces, ionisation energies were on average 0.4 eV off in HSE06 and 0.8 in r²SCAN, and up to 1.1 and 1.7 too low (MgO), and seven faces' affinities 0.3 and 0.4 eV off on average, and up to 0.9 and 1.2; the surface energy is untested."}, "notes": ["The band edges are the crystal's own, and leave out the face's states in the gap.", "The cut leaves half of one plane on each side, and a face that ends in a whole plane can have very different values.", "The slab is bare and stoichiometric. A learned potential (PET-OMat) chose its cut and starting positions, from which r²SCAN+rVV10 relaxed it, with its middle held. A reconstruction may have been missed.", "The values leave out spin–orbit coupling.", "The remaining notes are on the crystal's structure and ground state.", "The gap in r²SCAN+rVV10 is typically 20 to 30% too narrow, by our tests."], "caution": "Some of these results are doubtful; see the notes after them.", "values": {"surface_energy_J_per_m2": 0.48, "ionisation_energy_eV": 5.73, "electron_affinity_eV": 3.81, "ionisation_energy_hse06_eV": 6.08, "electron_affinity_hse06_eV": 3.55, "gap_at_face_eV": 1.59, "filled_surface_states_above_valence_top_eV": 0.33, "tensile_surface_stress_averaged_over_directions_N_per_m": 0.6, "outer_atoms_move_out_from_slab_middle_A": {"Se": -0.49}}, "structure": {"cell": {"a": 15.176, "b": 10.429, "c": 8.385, "beta": 103.35}, "sites": [["Ba", "4e", 0, 0.1645, 0.25], ["Ba", "8f", 0.1727, 0.4041, 0.7436], ["Se", "8f", 0.0374, 0.3986, 0.9995], ["Se", "8f", 0.1968, 0.295, 0.3857], ["I", "8f", 0.1325, 0.0983, 0.928]], "relaxed_in": "r²SCAN+rVV10", "starting_structure": "a calculated one from the Open Quantum Materials Database", "slab": {"atoms": 54, "thickness_A": 24.5, "surface_cell": {"a": 9.21, "b": 9.21, "gamma": 111.0}}}, "ground_state": {"method": "r²SCAN+rVV10", "program": "dft", "energy_above_hull_meV_per_atom": 0, "magnetic_order": "none"}, "notes_on_the_results": {"notes": ["Relaxing forms new Se–Se bonds of 2.38 Å in place of severed ones.", "It moves Se atoms by up to 1.1 Å, so the values are of a face that has rearranged, and may no longer end as it was cut.", "The cut breaks 7.6 Ba–Se (3.30 to 3.37 Å), 5.1 Ba–I (3.54 to 3.78 Å) and 2.5 Se–Se (2.39 to 2.40 Å) bonds per nm², for the two new faces together."]}, "run_times": {"this_property": ["The learned potential PET-OMat, first guess at the structure, which DFT may not use (18 atoms): 10 s on 4 vCPUs (Intel Xeon).", "The learned potential PET-OMat, screening and relaxations of candidate slabs, 3 runs (at most 128 atoms): from 78 s (1 face) to 5.9 min (15 faces) on 16 vCPUs, summing to 8.7 min.", "r²SCAN+rVV10 single point, 21 runs: from 20 s (36 atoms, 16 k-points) to 13 min (108 atoms, 15 k-points, cell with vacuum) on 16 vCPUs, summing to 52 min.", "r²SCAN+rVV10 single point, 3 runs (18 atoms): from 42 s (3×3×3 k-mesh) to 52 s (24 k-points) on 4 vCPUs (Intel Xeon), summing to 2.3 min.", "r²SCAN+rVV10 relaxation in a fixed cell, 9 runs (cell with vacuum): from 43 s (36 atoms, 4 k-points, 5 steps) to 6.4 min (54 atoms, 20 k-points, 4 steps) on 16 vCPUs (Intel Xeon), summing to 20 min.", "r²SCAN+rVV10 single point with band energies, 3 runs (54 atoms, cell with vacuum): from 65 s (9 k-points, bands at 14 k-points) to 5.4 min (9 k-points, bands at 17 k-points) on 16 vCPUs, summing to 9.0 min.", "r²SCAN+rVV10 single point with band energies, 2 runs (18 atoms, bands at 1 k-point): 27 s (12 k-points) and 33 s (18 k-points) on 4 vCPUs (Intel Xeon).", "HSE06 single point with band energies (18 atoms, 18 k-points, bands at 2 k-points): 35 s on 32 vCPUs (Intel Xeon).", "HSE06 single point, 4 runs (36 atoms, cell with vacuum): from 1.7 min to 4.3 min (both of those: 4 k-points) on 16 vCPUs, summing to 11 min.", "Together these used 28 vCPU-hours.", "These runs were for 6 cuts of its faces together."]}}